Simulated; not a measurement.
{"formula": "NiAl", "space_group": "Pm-3m", "property": "relaxed structure and ground state", "method": {"name": "MS2", "program": "VASP 6.6.1", "in_general": "The crystal is relaxed with density functional theory in VASP, a plane-wave PAW code, using MS2, a meta-GGA functional, with spin. DFT starts from a learned potential's guess (PET-MAD or PET-OMat) where that lies near the starting structure, and from the starting structure too where the guess goes far. A few collinear magnetic orders are tried wherever a moment survives, and the relaxation keeps the starting symmetry unless such an order lowers it. All this is at 0 K, for perfectly ordered crystals, without zero-point energy, spin–orbit coupling, a Hubbard U or long-range dispersion forces. VASP gives the energies, forces and stresses, and our own optimiser moves the atoms and the cell, with the stress corrected for the finite cutoff. In our tests, runs on one structure settled in states up to 0.17 eV per atom apart, and volumes were up to 8% too small."}, "values": {"volume_Å3_per_atom": 11.72, "density_g_per_cm3": 6.07, "formation_energy_eV_per_atom": -0.624, "band_gap_eV": 0.0, "magnetic_order": "none"}, "structure": {"cell": {"a": 2.862}, "sites": [["Ni", "1a", 0, 0, 0], ["Al", "1b", 0.5, 0.5, 0.5]], "relaxed_in": "MS2", "starting_structure": "a measured one from the Crystallography Open Database", "before_relaxation": {"space_group": "Pm-3m", "cell": {"a": 2.881}, "sites": [["Ni", "1a", 0, 0, 0], ["Al", "1b", 0.5, 0.5, 0.5]]}}, "measured": ["Measured at an unlisted temperature: a = 2.881 Å (Wyckoff, Crystal Structures, volume 1, 1963; COD 9008802). The relaxed volume is 2.0% smaller."], "notes_on_the_results": {"notes": ["Relaxed NiAl: space group Pm-3m, 2 atoms in the primitive cell, 11.72 Å³ per atom, 6.07 g/cm³", "Neighbours: Ni has 8 Al at 2.48 Å and 6 Ni at 2.86 Å. Al has 8 Ni at 2.48 Å and 6 Al at 2.86 Å.", "Formation energy: −0.624 eV per atom, from ferromagnetic fcc Ni (space group Fm-3m) and fcc Al (space group Fm-3m).", "Magnetism: no moments. No lower state came from starting with parallel spins. The first, coarse run had moments, which died in the relaxation.", "Band gap (MS2): none, so it is a metal. The density of states at the Fermi level, averaged over about 0.1 eV, is 0.41 per eV per atom."]}, "run_times": {"this_calculation": ["VASP, MS2 single point, 4 runs (2 atoms, light settings): from 41 s (13×13×13 k-mesh) to 68 s (13×13×13 k-mesh, spin-polarised) on 4 vCPUs (Intel Xeon), summing to 3.6 min.", "The learned potential PET-OMat, finite-difference Hessian to precondition DFT's relaxation, 3 runs (2 atoms): 7 to 11 s each on 4 vCPUs (AMD EPYC), summing to 28 s.", "VASP, MS2 relaxation, 3 runs (2 atoms, 3 steps): from 3.0 min (4,394 k-points) to 3.8 min (2,048 k-points, spin-polarised) on 4 vCPUs (Intel Xeon), summing to 10 min.", "VASP, MS2 single point with band energies (2 atoms, 2,048 k-points, bands at 176 k-points): 77 s on 4 vCPUs (Intel Xeon).", "Together these used 63 vCPU-minutes."]}}